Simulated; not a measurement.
{"formula": "Sb2SeS2", "space_group": "C2/m", "property": "infrared spectrum", "method": {"name": "r²SCAN+rVV10, from the harmonic vibrations at Γ and the Born charges, with the response to a field in r²SCAN", "program": "dft", "known_error": "In our tests of r²SCAN on 200 measured infrared and Raman lines of 41 crystals, half of the frequencies were within 1.6% and nine in ten within 7%, soft ones worst, but no intensity was compared with a measurement."}, "notes": ["By symmetry, the optical modes are 10Ag + 5Bg, seen in Raman spectra alone; and 4Au + 8Bu, seen in infrared spectra alone.", "Only a few kinds of bond are examined in naming a mode's motion, so it may also stretch others.", "The lines are at their harmonic, transverse frequencies. Stability away from Γ wasn't calculated. Intensities are areas, averaged over directions and for a mole of the formula as it's written. A relative one has the largest as 100, and is null where symmetry forbids the line. Brackets give the direction of the field that is absorbed. Only the main shares of the kinetic energy are given.", "The values leave out spin–orbit coupling.", "The remaining notes are on the crystal's structure and ground state.", "Without spin–orbit coupling, a narrow gap in r²SCAN+rVV10 of a compound of Sb, Te, Hg or Tl can be too wide as well as too narrow."], "caution": "The crystal's structure or ground state is in some doubt; see the notes after the results.", "values": {"infrared_active_lines": 12, "strongest_line_cm-1": 96, "its_intensity_km_per_mol": 708, "total_intensity_km_per_mol": 2772, "highest_polar_longitudinal_frequency_cm-1": 317, "lines": [{"frequency_cm-1": 39, "symmetry": "Bg", "relative_intensity": null, "raman_active": true, "kinetic_energy": "Sb 97%"}, {"frequency_cm-1": 43, "symmetry": "Au (∥ b)", "relative_intensity": 32, "raman_active": false, "kinetic_energy": "Sb 91%"}, {"frequency_cm-1": 45, "symmetry": "Ag", "relative_intensity": null, "raman_active": true, "kinetic_energy": "Sb 78%, S 16%"}, {"frequency_cm-1": 51, "symmetry": "Bg", "relative_intensity": null, "raman_active": true, "kinetic_energy": "Sb 85%"}, {"frequency_cm-1": 54, "symmetry": "Bu (⊥ b)", "relative_intensity": 0, "raman_active": false, "kinetic_energy": "Sb 73%, S 16%"}, {"frequency_cm-1": 57, "symmetry": "Ag", "relative_intensity": null, "raman_active": true, "kinetic_energy": "Sb 79%, S 18%"}, {"frequency_cm-1": 91, "symmetry": "Bu (⊥ b)", "relative_intensity": 15, "raman_active": false, "kinetic_energy": "Sb 50%, S 25%, Se 25%"}, {"frequency_cm-1": 96, "symmetry": "Au (∥ b)", "relative_intensity": 100, "raman_active": false, "kinetic_energy": "Se 64%, Sb 31%", "motion": "stretches Sb–Se"}, {"frequency_cm-1": 98, "symmetry": "Ag", "relative_intensity": null, "raman_active": true, "kinetic_energy": "Sb 76%"}, {"frequency_cm-1": 107, "symmetry": "Ag", "relative_intensity": null, "raman_active": true, "kinetic_energy": "Sb 71%, Se 15%"}, {"frequency_cm-1": 115, "symmetry": "Bu (⊥ b)", "relative_intensity": 5, "raman_active": false, "kinetic_energy": "S 70%, Sb 18%"}, {"frequency_cm-1": 117, "symmetry": "Ag", "relative_intensity": null, "raman_active": true, "kinetic_energy": "Se 73%, S 16%", "motion": "stretches Sb–Se"}, {"frequency_cm-1": 122, "symmetry": "Bg", "relative_intensity": null, "raman_active": true, "kinetic_energy": "Se 98%", "motion": "stretches Sb–Se"}, {"frequency_cm-1": 138, "symmetry": "Ag", "relative_intensity": null, "raman_active": true, "kinetic_energy": "S 79%, Se 20%"}, {"frequency_cm-1": 150, "symmetry": "Bu (⊥ b)", "relative_intensity": 21, "raman_active": false, "kinetic_energy": "Se 52%, Sb 39%", "motion": "stretches Sb–Se"}, {"frequency_cm-1": 176, "symmetry": "Au (∥ b)", "relative_intensity": 71, "raman_active": false, "kinetic_energy": "S 82%", "motion": "stretches Sb–S"}, {"frequency_cm-1": 192, "symmetry": "Bg", "relative_intensity": null, "raman_active": true, "kinetic_energy": "S 96%", "motion": "stretches Sb–S"}, {"frequency_cm-1": 214, "symmetry": "Ag", "relative_intensity": null, "raman_active": true, "kinetic_energy": "Se 67%, Sb 32%", "motion": "stretches Sb–Se"}, {"frequency_cm-1": 215, "symmetry": "Bu (⊥ b)", "relative_intensity": 10, "raman_active": false, "kinetic_energy": "Se 49%, Sb 35%, S 16%", "motion": "stretches Sb–Se"}, {"frequency_cm-1": 216, "symmetry": "Bg", "relative_intensity": null, "raman_active": true, "kinetic_energy": "S 86%", "motion": "stretches Sb–S"}, {"frequency_cm-1": 219, "symmetry": "Au (∥ b)", "relative_intensity": 64, "raman_active": false, "kinetic_energy": "S 88%", "motion": "stretches Sb–S"}, {"frequency_cm-1": 246, "symmetry": "Bu (⊥ b)", "relative_intensity": 25, "raman_active": false, "kinetic_energy": "S 71%, Sb 20%", "motion": "stretches Sb–S"}, {"frequency_cm-1": 251, "symmetry": "Ag", "relative_intensity": null, "raman_active": true, "kinetic_energy": "S 87%", "motion": "stretches Sb–S"}, {"frequency_cm-1": 283, "symmetry": "Bu (⊥ b)", "relative_intensity": 45, "raman_active": false, "kinetic_energy": "S 79%, Sb 20%", "motion": "stretches Sb–S"}, {"frequency_cm-1": 285, "symmetry": "Ag", "relative_intensity": null, "raman_active": true, "kinetic_energy": "S 79%, Sb 19%", "motion": "stretches Sb–S"}, {"frequency_cm-1": 314, "symmetry": "Ag", "relative_intensity": null, "raman_active": true, "kinetic_energy": "S 79%, Sb 20%", "motion": "stretches Sb–S"}, {"frequency_cm-1": 315, "symmetry": "Bu (⊥ b)", "relative_intensity": 2, "raman_active": false, "kinetic_energy": "S 81%, Sb 19%", "motion": "stretches Sb–S"}]}, "structure": {"cell": {"a": 14.634, "b": 3.837, "c": 9.518, "beta": 96.96}, "sites": [["Sb", "4i", 0.0069, 0, 0.2867], ["Sb", "4i", 0.2497, 0, 0.6925], ["Se", "4i", 0.358, 0, 0.4966], ["S", "4i", 0.1495, 0, 0.1654], ["S", "4i", 0.4315, 0, 0.1451]], "relaxed_in": "r²SCAN+rVV10", "starting_structure": "a calculated one from the Alexandria database"}, "ground_state": {"method": "r²SCAN+rVV10", "program": "dft", "energy_above_hull_meV_per_atom": 57, "magnetic_order": "none"}, "notes_on_the_results": {"notes": ["The Born charges, as means over directions and each element's atoms, are 3.78 for Sb, −2.49 for Se and −2.53 for S. A line's dipole needn't follow from the mean Born charges, since their principal values run from 1.03 to 6.60 for Sb, from −3.26 to −1.23 for Se and from −4.95 to −0.65 for S.", "The remaining notes are on the crystal's structure and ground state.", "The crystal's relaxation began in space group P-1 with 10 atoms in the primitive cell, and ended within 0.03 Å of the higher symmetry of space group C2/m.", "Started from a learned potential's guess instead, DFT relaxes the crystal into another form, with space group C2/m and 25.88 Å³ per atom, which is 13 meV per atom lower, and which the energy above the hull doesn't count."]}, "run_times": {"this_property": ["r²SCAN+rVV10 finite-difference Γ-point phonons with their ground state (10 atoms, 96 k-points): 2.6 min on 16 vCPUs (AMD EPYC).", "r²SCAN DFPT permittivity and Born charges with their ground state (10 atoms, 96 k-points, further k-points of its own for the field's response): 56 s on 16 vCPUs (AMD EPYC).", "Together these used 56 vCPU-minutes."]}}